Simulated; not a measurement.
{"formula": "MgFe4(PO4)4", "space_group": "P-1", "property": "refractive index and optical absorption", "method": {"name": "r²SCAN+U by independent particles, moved to HSE06's gap, without excitons, local fields, phonons or spin–orbit coupling", "program": "dft", "known_error": "We have no test on magnets, and in our tests on 54 other crystals with direct gaps over 1.2 eV, it missed the refractive index measured below the gap by 3% on average."}, "notes": ["In a magnet one shift for all transitions is crude, and those within an ion's own shell, which colour many such crystals, are missing.", "The onsets share the error of HSE06's gap. In our tests on 44 magnetic insulators of 3d metals, HSE06 missed the measured gap, mostly an edge of absorption, by 0.7 eV on average, and was usually too wide.", "Coordinates of k are in the reciprocal axes of the conventional cell.", "The remaining notes are on the crystal's structure and ground state.", "In our tests on oxides, the gap in r²SCAN with a U missed measured ones by 0.5 eV on average, and was about as often too wide as too narrow.", "r²SCAN+U can choose the wrong magnetic order, or give one to a crystal that really has none."], "caution": "Some of these results are doubtful; see the notes after them.", "structure": {"cell": {"a": 4.813, "b": 5.899, "c": 10.027, "alpha": 89.83, "beta": 92.9, "gamma": 90.48}, "sites": [["Mg", "1a", 0, 0, 0], ["Fe", "2i", 0.0336, 0.2556, 0.2912], ["Fe", "2i", 0.4772, 0.2542, 0.7634], ["P", "2i", 0.0885, 0.7538, 0.4086], ["P", "2i", 0.4084, 0.7525, 0.9023], ["O", "2i", 0.1869, 0.7522, 0.5561], ["O", "2i", 0.2159, 0.5459, 0.3348], ["O", "2i", 0.219, 0.9603, 0.3342], ["O", "2i", 0.2236, 0.2479, 0.605], ["O", "2i", 0.2419, 0.9593, 0.8381], ["O", "2i", 0.2765, 0.2283, 0.1098], ["O", "2i", 0.2718, 0.5558, 0.8231], ["O", "2i", 0.3201, 0.7577, 0.0475]], "relaxed_in": "r²SCAN+U (U = 2.5 eV on Fe)", "starting_structure": "a calculated one from the Materials Project"}, "values": {"refractive_index_at_long_wavelengths": 1.83, "electronic_permittivity": 3.36, "refractive_index_at_589_nm": 1.92, "refractive_index_at_589_nm_by_polarisation": {"at 46° from a": 1.87, "at 43° from c": 1.9, "at 5° from b": 1.99}, "birefringence_at_long_wavelengths": 0.061, "birefringence_at_589_nm": 0.124, "abbe_number": null, "onset_of_direct_absorption_at_1_per_μm_eV": 2.61, "onset_above_band_gap_eV": 1.33, "onset_of_direct_absorption_at_10_per_μm_eV": 2.81, "direct_absorption_at_589_nm_per_μm": 0.067, "efficiency_of_an_ideal_solar_cell_0.5_μm_thick_by_direct_absorption_percent": 7.2}, "ground_state": {"method": "r²SCAN+U", "program": "dft", "energy_above_hull_meV_per_atom": 45, "magnetic_order": "antiferromagnetic"}, "notes_on_the_results": {"notes": ["Every transition is moved up by 0.52 eV, which makes the least direct gap 1.28 eV, as in HSE06. That is also its band gap, to within 0.02 eV.", "The transition across r²SCAN+U's least direct gap, at the zone-boundary point k = (0, 0.5, 0), is forbidden or nearly so: its Kane energy 2|p|²/m is under 0.01 eV. No transition at that point up to 3.0 eV higher has a mean Kane energy of 1 eV.", "Direct absorption that is under 1 per μm, but can still matter in a thick piece, begins at the least direct gap of 1.28 eV.", "Some polarisation reaches 1 per μm at 2.59 eV, and at 3.19 eV all of them do, a spread of 0.60 eV. The first polarisation lies nearly perpendicular to the ac plane and the last along c, 89° apart.", "Up to 8 eV, the mean ε₂, smoothed by 0.1 eV, has peaks of 0.97 at 2.9 eV, 1.5 at 3.6 eV, 1.1 at 4.9 eV and 1.3 at 6.7 eV.", "Light of 589 nm lies above the direct gap, so the index there is the real part of a complex one, which we haven't tested and which can change fast with the wavelength. The mean index rises by 0.1445 from 656 to 486 nm, for an Abbe number of 6.4, which doesn't count, since the crystal absorbs at or near those wavelengths.", "Sunlight (AM1.5G) offers 36.7 mA/cm² above the band gap of 1.27 eV, of which a film 500 nm thick on a mirror, with no reflection at its front, absorbs 8.4. With only the radiative loss of a perfect absorber with that gap, a film's efficiency would be 7.2%."]}, "run_times": {"this_property": ["HSE06 single point with band energies (25 atoms, 24 k-points, bands at 4 k-points, spin-polarised): 2.2 min on 16 vCPUs (Intel Xeon).", "r²SCAN+U single point with independent-particle optics (25 atoms, 144 k-points, 72-point k-mesh for the optics, 181 bands, k·p interpolation between the k-points, spin-polarised): 3.3 min on 16 vCPUs (Intel Xeon).", "r²SCAN+U single point with independent-particle optics (25 atoms, 144 k-points, 1 k-point for the optics, 52 empty bands, spin-polarised): 6.4 min on 16 vCPUs (Intel Xeon).", "Together these used 3.2 vCPU-hours."]}}